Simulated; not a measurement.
{"formula": "Hg2Br3F", "space_group": "C2/m", "property": "spin–orbit splittings at the band edges", "method": {"name": "r²SCAN with spin–orbit coupling", "program": "dft", "known_error": "In our tests on 11 semiconductors with no atom heavier than tellurium, r²SCAN's split-off energies were typically 5% under the measured ones (in Carrier and Wei, arXiv:cond-mat/0403409), while its gaps are usually too narrow, and its spin splittings have had only one test against measurement (Sakano et al., arXiv:1205.3005)."}, "notes": ["The bands, and so the gap, were made self-consistent with spin–orbit coupling, with no atom moved.", "The crystal has an inversion, which with time reversal keeps every level twofold, so no band's spins are split.", "Coordinates of k are in the reciprocal axes of the conventional cell.", "The remaining notes are on the crystal's structure and ground state.", "The gap of a halide in r²SCAN+rVV10 is typically 25 to 35% too narrow, by our tests."], "structure": {"cell": {"a": 15.659, "b": 4.231, "c": 12.72, "beta": 122.65}, "sites": [["Hg", "4i", 0.2142, 0, 0.3564], ["Hg", "4i", 0.2598, 0, 0.871], ["Br", "4i", 0.1186, 0, 0.9054], ["Br", "4i", 0.1286, 0, 0.4759], ["Br", "4i", 0.4011, 0, 0.8315], ["F", "4i", 0.292, 0, 0.2617]], "relaxed_in": "r²SCAN+rVV10", "starting_structure": "a calculated one from the Alexandria database"}, "values": {"r²SCAN_gap_without_the_coupling_eV": 2.52, "r²SCAN_gap_with_the_coupling_eV": 2.46, "valence_top_at": "near k = (0.99, 0.14, −0.01)", "conduction_bottom_at": "Γ", "valence_spin_splitting_meV": 0, "valence_spin_splitting_coefficient_α_eV_Å": 0, "conduction_spin_splitting_meV": 0, "conduction_spin_splitting_coefficient_α_eV_Å": 0}, "ground_state": {"method": "r²SCAN+rVV10", "program": "dft", "energy_above_hull_meV_per_atom": 31, "magnetic_order": "none"}, "notes_on_the_results": {"notes": ["Without the coupling, neither edge is a threefold level that lies clear of the other bands, so no split-off energy is given."]}, "run_times": {"this_property": ["r²SCAN single point, 2 runs (12 atoms): 8 s (36 k-points) and 18 s (108 k-points) on 4 vCPUs (Intel Xeon 6975P-C).", "r²SCAN single point with band energies (12 atoms, 36 k-points, bands at 64 k-points): 9 s on 16 vCPUs (AMD EPYC).", "r²SCAN single point with band energies (12 atoms, 36 k-points, bands at 14 k-points): 10 s on 4 vCPUs (Intel Xeon 6975P-C).", "r²SCAN+SOC single point with band energies (12 atoms, 36 k-points, with a search for the band edges over many further k-points): 23 s on 16 vCPUs (Intel Xeon).", "Together these used 11 vCPU-minutes."]}}